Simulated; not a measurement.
{"formula": "Mg2RuIn", "space_group": "Immm", "property": "Bader charges", "method": {"name": "r²SCAN, with Bader's analysis of the density", "program": "our DFT code", "known_error": "In our tests on over 100 crystals, our DFT code's and VASP's mean charges of an element differed by 0.01 e in the median, and by about 0.3 e at most, in perchlorates, where our DFT code's match a calculation with all the electrons."}, "notes": ["A Bader charge is not an oxidation state: in a salt it's usually smaller, and in an alloy it also counts how the atoms share the space.", "Our own script averages the atoms' charges, and gives any maximum of the density on a bond between two like atoms of a non-metal or metalloid to those atoms.", "Electrons between the atoms, as in an electride, count as an atom's unless the density has a maximum there."], "structure": {"cell": {"a": 3.347, "b": 4.524, "c": 9.404}, "sites": [["Mg", "4i", 0, 0, 0.2254], ["Ru", "2b", 0, 0.5, 0.5], ["In", "2d", 0.5, 0, 0.5]], "relaxed_in": "r²SCAN", "starting_structure": "a calculated one from the Alexandria database"}, "values": {"mean_charges_e": {"Mg": 1.48, "Ru": -2.56, "In": -0.4}, "mean_basin_volumes_Å3": {"Mg": 6.5, "Ru": 34.1, "In": 24.1}}, "ground_state": {"method": "r²SCAN", "program": "our DFT code", "energy_above_hull_meV_per_atom": 48, "magnetic_order": "none"}, "repeats": [{"of": "Bader's analysis", "report": ["The program critic2 divided VASP's r²SCAN density of our DFT code's structure among the atoms by Bader's method.", "Bader charges, in e, as each element's mean: Mg +1.42, Ru −2.45 and In −0.39."]}], "run_times": {"this_property": ["Our DFT code, r²SCAN single point with Bader charges (4 atoms, 3,000 k-points): 63 s on 4 vCPUs (Intel Xeon)."]}}